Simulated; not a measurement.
{"material": "amorphous Dy₀.₈Mg₀.₂O₁.₄ on GaN", "family": "amorphous insulators on GaN and silicon carbide", "design": {"channel": "GaN", "host": "Dy", "guest": "Mg", "share": 0.2, "nitrogen": 0}, "what": "one periodic stack of amorphous Dy₀.₈Mg₀.₂O₁.₄ and GaN(0001), with two interfaces", "formula": "Dy36Ga120Mg9H18N120O72", "method": "Quenched from the melt with the learned potential PET-MAD, and partly relaxed in r²SCAN (our DFT code) with the channel's inner planes held. The barriers use this stack's line-up, HSE06 edges for the channel, and dielectric-dependent PBE0 edges for the vibrating glass. The channel is two mirrored halves, whose backs are capped with hydrogen and face each other across a gap.", "check_against_measurements": {"summary": "Barriers for holes were compared with 18 photoemission values from three groups, mostly of simple oxides on GaN. A change of insulator within one group's values was 0.63 eV off, against 1.03 eV for predicting no change, but among the metal oxides alone it was hardly better than predicting no change. Barriers for electrons failed the same check (1.6 eV off, no better than no change), and oxynitrides, the interface's own dipole and the other properties are unchecked.", "properties": {"barrier for holes": {"bar": "missed, with an error in a change of 0.63 eV, where 0.5 was allowed and predicting no change gives 1.03", "least_change_taken_as_resolved": "0.65 eV"}}, "failed": {"barrier for electrons": "an error in a change of 1.63 eV, against a bar of 0.50 and 1.60 for predicting no change"}}, "caveats": ["The learned potential treated Dy as Y. DFT has Dy with its 4f shell in the core, so the edges leave out any 4f levels.", "The hybrid's gaps of these glasses can miss those of real films by about 2 eV either way. Silica's is 9.9 eV against a measured 8.9 (Afanas'ev and Stesmans, 2000), and MgO's barriers on GaN are 2.3 eV for holes and 0.1 for electrons, against a measured 1.2 and 2.8 (Supardan and colleagues, 2019)."], "caution": "Some of these results are doubtful; see the notes after them.", "quench_ps": 13.8, "barriers_ev": {"electrons": 1.362, "holes": 0.907}, "r2scan_gap_at_one_k_point_ev": 2.163, "largest_force_left_ev_angstrom": 0.147, "structure_from_learned_potential": {"lattice_angstrom": [[9.567, 5.524, 0.0], [-9.567, 5.524, 0.0], [0.0, 0.0, 46.02]], "sites_fractional": [["Ga", 0.995, 0.4875, 0.6073], ["Ga", 0.1692, 0.8451, 0.61], ["Ga", 0.9937, 0.9982, 0.6097], ["Ga", 0.1752, 0.338, 0.6091], ["Ga", 0.3288, 0.6781, 0.6106], ["Ga", 0.3308, 0.1668, 0.6102], ["Ga", 0.5023, 0.5006, 0.6084], ["Ga", 0.6593, 0.8274, 0.6105], ["Ga", 0.5086, 0.0092, 0.6117], ["Ga", 0.6647, 0.337, 0.6103], ["Ga", 0.8356, 0.6676, 0.6091], ["Ga", 0.8358, 0.1645, 0.61], ["N", 0.1591, 0.6688, 0.5967], ["N", 0.3383, 0.004, 0.5964], ["N", 0.1641, 0.1656, 0.596], ["N", 0.3378, 0.5116, 0.5963], ["N", 0.4987, 0.8381, 0.5964], ["N", 0.4966, 0.3317, 0.5953], ["N", 0.669, 0.667, 0.5953], ["N", 0.8262, 0.9948, 0.5958], ["N", 0.6723, 0.1728, 0.5963], ["N", 0.8327, 0.4991, 0.5954], ["N", 0.0007, 0.8357, 0.5955], ["N", 0.0036, 0.3273, 0.5948], ["Ga", 0.1659, 0.6673, 0.5535], ["Ga", 0.3347, 0.0008, 0.5537], ["Ga", 0.1663, 0.1663, 0.5535], ["Ga", 0.3342, 0.5021, 0.5535], ["Ga", 0.5002, 0.8343, 0.5538], ["Ga", 0.4996, 0.3327, 0.5532], ["Ga", 0.6672, 0.6672, 0.5531], ["Ga", 0.8321, 0.9992, 0.5535], ["Ga", 0.6674, 0.1674, 0.5538], ["Ga", 0.8325, 0.4996, 0.5531], ["Ga", 0.0002, 0.8336, 0.5532], ["Ga", 0.0001, 0.3316, 0.5527], ["N", 0.0, 0.5, 0.5393], ["N", 0.1667, 0.8333, 0.5393], ["N", 0.0, 0.0, 0.5393], ["N", 0.1667, 0.3333, 0.5393], ["N", 0.3333, 0.6667, 0.5393], ["N", 0.3333, 0.1667, 0.5393], ["N", 0.5, 0.5, 0.5393], ["N", 0.6667, 0.8333, 0.5393], ["N", 0.5, 0.0, 0.5393], ["N", 0.6667, 0.3333, 0.5393], ["N", 0.8333, 0.6667, 0.5393], ["N", 0.8333, 0.1667, 0.5393], ["Ga", 0.0, 0.5, 0.4968], ["Ga", 0.1667, 0.8333, 0.4968], ["Ga", 0.0, 0.0, 0.4968], ["Ga", 0.1667, 0.3333, 0.4968], ["Ga", 0.3333, 0.6667, 0.4968], ["Ga", 0.3333, 0.1667, 0.4968], ["Ga", 0.5, 0.5, 0.4968], ["Ga", 0.6667, 0.8333, 0.4968], ["Ga", 0.5, 0.0, 0.4968], ["Ga", 0.6667, 0.3333, 0.4968], ["Ga", 0.8333, 0.6667, 0.4968], ["Ga", 0.8333, 0.1667, 0.4968], ["N", 0.1667, 0.6667, 0.4829], ["N", 0.3333, 1.0, 0.4829], ["N", 0.1667, 0.1667, 0.4829], ["N", 0.3333, 0.5, 0.4829], ["N", 0.5, 0.8333, 0.4829], ["N", 0.5, 0.3333, 0.4829], ["N", 0.6667, 0.6667, 0.4829], ["N", 0.8333, 1.0, 0.4829], ["N", 0.6667, 0.1667, 0.4829], ["N", 0.8333, 0.5, 0.4829], ["N", 0.0, 0.8333, 0.4829], ["N", 1.0, 0.3333, 0.4829], ["Ga", 0.1667, 0.6667, 0.4404], ["Ga", 0.3333, 1.0, 0.4404], ["Ga", 0.1667, 0.1667, 0.4404], ["Ga", 0.3333, 0.5, 0.4404], ["Ga", 0.5, 0.8333, 0.4404], ["Ga", 0.5, 0.3333, 0.4404], ["Ga", 0.6667, 0.6667, 0.4404], ["Ga", 0.8333, 1.0, 0.4404], ["Ga", 0.6667, 0.1667, 0.4404], ["Ga", 0.8333, 0.5, 0.4404], ["Ga", 0.0, 0.8333, 0.4404], ["Ga", 1.0, 0.3333, 0.4404], ["N", 0.0, 0.5, 0.4265], ["N", 0.1667, 0.8333, 0.4265], ["N", 0.0, 0.0, 0.4265], ["N", 0.1667, 0.3333, 0.4265], ["N", 0.3333, 0.6667, 0.4265], ["N", 0.3333, 0.1667, 0.4265], ["N", 0.5, 0.5, 0.4265], ["N", 0.6667, 0.8333, 0.4265], ["N", 0.5, 0.0, 0.4265], ["N", 0.6667, 0.3333, 0.4265], ["N", 0.8333, 0.6667, 0.4265], ["N", 0.8333, 0.1667, 0.4265], ["Ga", 0.0, 0.5, 0.3839], ["Ga", 0.1667, 0.8333, 0.3839], ["Ga", 0.0, 0.0, 0.3839], ["Ga", 0.1667, 0.3333, 0.3839], ["Ga", 0.3333, 0.6667, 0.3839], ["Ga", 0.3333, 0.1667, 0.3839], ["Ga", 0.5, 0.5, 0.3839], ["Ga", 0.6667, 0.8333, 0.3839], ["Ga", 0.5, 0.0, 0.3839], ["Ga", 0.6667, 0.3333, 0.3839], ["Ga", 0.8333, 0.6667, 0.3839], ["Ga", 0.8333, 0.1667, 0.3839], ["N", 0.1667, 0.6667, 0.37], ["N", 0.3333, 1.0, 0.37], ["N", 0.1667, 0.1667, 0.37], ["N", 0.3333, 0.5, 0.37], ["N", 0.5, 0.8333, 0.37], ["N", 0.5, 0.3333, 0.37], ["N", 0.6667, 0.6667, 0.37], ["N", 0.8333, 1.0, 0.37], ["N", 0.6667, 0.1667, 0.37], ["N", 0.8333, 0.5, 0.37], ["N", 0.0, 0.8333, 0.37], ["N", 1.0, 0.3333, 0.37], ["H", 0.3333, 1.0, 0.3479], ["H", 0.1667, 0.1667, 0.3479], ["H", 0.3333, 0.5, 0.3479], ["H", 0.5, 0.8333, 0.3479], ["H", 0.6667, 0.6667, 0.3479], ["H", 0.6667, 0.1667, 0.3479], ["H", 0.8333, 0.5, 0.3479], ["H", 0.0, 0.8333, 0.3479], ["H", 1.0, 0.3333, 0.3479], ["Ga", 0.0001, 0.4899, 0.0007], ["Ga", 0.1723, 0.8282, 0.9993], ["Ga", 0.0054, 0.9985, 0.9999], ["Ga", 0.1725, 0.333, 0.9992], ["Ga", 0.3346, 0.6602, 0.9991], ["Ga", 0.338, 0.1634, 0.9991], ["Ga", 0.4994, 0.4923, 0.0027], ["Ga", 0.6668, 0.8296, 0.0085], ["Ga", 0.502, 0.9965, 0.9975], ["Ga", 0.6697, 0.3287, 0.9995], ["Ga", 0.8379, 0.6636, 0.0006], ["Ga", 0.8355, 0.164, 0.9977], ["N", 0.1682, 0.6607, 0.0134], ["N", 0.336, 0.9948, 0.0135], ["N", 0.1706, 0.1648, 0.0133], ["N", 0.335, 0.4977, 0.0149], ["N", 0.4996, 0.8298, 0.0138], ["N", 0.5032, 0.3271, 0.0147], ["N", 0.6699, 0.6634, 0.0146], ["N", 0.8362, 0.9967, 0.0135], ["N", 0.6683, 0.1608, 0.0131], ["N", 0.8343, 0.4964, 0.0142], ["N", 0.0049, 0.8314, 0.0134], ["N", 0.0025, 0.3253, 0.0142], ["Ga", 0.1667, 0.666, 0.056], ["Ga", 0.3338, 0.9995, 0.0558], ["Ga", 0.168, 0.1673, 0.0559], ["Ga", 0.3327, 0.4996, 0.0567], ["Ga", 0.4976, 0.8334, 0.057], ["Ga", 0.5003, 0.3313, 0.0567], ["Ga", 0.6673, 0.6647, 0.0577], ["Ga", 0.8359, 0.0024, 0.057], ["Ga", 0.6668, 0.1657, 0.0556], ["Ga", 0.8332, 0.4989, 0.0564], ["Ga", 0.0013, 0.8334, 0.0561], ["Ga", 0.0006, 0.3321, 0.0562], ["N", 0.0, 0.5, 0.0703], ["N", 0.1667, 0.8333, 0.0703], ["N", 0.0, 0.0, 0.0703], ["N", 0.1667, 0.3333, 0.0703], ["N", 0.3333, 0.6667, 0.0703], ["N", 0.3333, 0.1667, 0.0703], ["N", 0.5, 0.5, 0.0703], ["N", 0.6667, 0.8333, 0.0703], ["N", 0.5, 0.0, 0.0703], ["N", 0.6667, 0.3333, 0.0703], ["N", 0.8333, 0.6667, 0.0703], ["N", 0.8333, 0.1667, 0.0703], ["Ga", 0.0, 0.5, 0.1129], ["Ga", 0.1667, 0.8333, 0.1129], ["Ga", 0.0, 0.0, 0.1129], ["Ga", 0.1667, 0.3333, 0.1129], ["Ga", 0.3333, 0.6667, 0.1129], ["Ga", 0.3333, 0.1667, 0.1129], ["Ga", 0.5, 0.5, 0.1129], ["Ga", 0.6667, 0.8333, 0.1129], ["Ga", 0.5, 0.0, 0.1129], ["Ga", 0.6667, 0.3333, 0.1129], ["Ga", 0.8333, 0.6667, 0.1129], ["Ga", 0.8333, 0.1667, 0.1129], ["N", 0.1667, 0.6667, 0.1268], ["N", 0.3333, 1.0, 0.1268], ["N", 0.1667, 0.1667, 0.1268], ["N", 0.3333, 0.5, 0.1268], ["N", 0.5, 0.8333, 0.1268], ["N", 0.5, 0.3333, 0.1268], ["N", 0.6667, 0.6667, 0.1268], ["N", 0.8333, 1.0, 0.1268], ["N", 0.6667, 0.1667, 0.1268], ["N", 0.8333, 0.5, 0.1268], ["N", 0.0, 0.8333, 0.1268], ["N", 1.0, 0.3333, 0.1268], ["Ga", 0.1667, 0.6667, 0.1693], ["Ga", 0.3333, 1.0, 0.1693], ["Ga", 0.1667, 0.1667, 0.1693], ["Ga", 0.3333, 0.5, 0.1693], ["Ga", 0.5, 0.8333, 0.1693], ["Ga", 0.5, 0.3333, 0.1693], ["Ga", 0.6667, 0.6667, 0.1693], ["Ga", 0.8333, 1.0, 0.1693], ["Ga", 0.6667, 0.1667, 0.1693], ["Ga", 0.8333, 0.5, 0.1693], ["Ga", 0.0, 0.8333, 0.1693], ["Ga", 1.0, 0.3333, 0.1693], ["N", 0.0, 0.5, 0.1832], ["N", 0.1667, 0.8333, 0.1832], ["N", 0.0, 0.0, 0.1832], ["N", 0.1667, 0.3333, 0.1832], ["N", 0.3333, 0.6667, 0.1832], ["N", 0.3333, 0.1667, 0.1832], ["N", 0.5, 0.5, 0.1832], ["N", 0.6667, 0.8333, 0.1832], ["N", 0.5, 0.0, 0.1832], ["N", 0.6667, 0.3333, 0.1832], ["N", 0.8333, 0.6667, 0.1832], ["N", 0.8333, 0.1667, 0.1832], ["Ga", 0.0, 0.5, 0.2257], ["Ga", 0.1667, 0.8333, 0.2257], ["Ga", 0.0, 0.0, 0.2257], ["Ga", 0.1667, 0.3333, 0.2257], ["Ga", 0.3333, 0.6667, 0.2257], ["Ga", 0.3333, 0.1667, 0.2257], ["Ga", 0.5, 0.5, 0.2257], ["Ga", 0.6667, 0.8333, 0.2257], ["Ga", 0.5, 0.0, 0.2257], ["Ga", 0.6667, 0.3333, 0.2257], ["Ga", 0.8333, 0.6667, 0.2257], ["Ga", 0.8333, 0.1667, 0.2257], ["N", 0.1667, 0.6667, 0.2397], ["N", 0.3333, 1.0, 0.2397], ["N", 0.1667, 0.1667, 0.2397], ["N", 0.3333, 0.5, 0.2397], ["N", 0.5, 0.8333, 0.2397], ["N", 0.5, 0.3333, 0.2397], ["N", 0.6667, 0.6667, 0.2397], ["N", 0.8333, 1.0, 0.2397], ["N", 0.6667, 0.1667, 0.2397], ["N", 0.8333, 0.5, 0.2397], ["N", 0.0, 0.8333, 0.2397], ["N", 1.0, 0.3333, 0.2397], ["H", 0.3333, 1.0, 0.2618], ["H", 0.1667, 0.1667, 0.2618], ["H", 0.3333, 0.5, 0.2618], ["H", 0.5, 0.8333, 0.2618], ["H", 0.6667, 0.6667, 0.2618], ["H", 0.6667, 0.1667, 0.2618], ["H", 0.8333, 0.5, 0.2618], ["H", 0.0, 0.8333, 0.2618], ["H", 1.0, 0.3333, 0.2618], ["Mg", 0.834, 0.6817, 0.8316], ["O", 0.6494, 0.3369, 0.65], ["O", 0.6542, 0.6363, 0.8463], ["Dy", 0.9039, 0.4525, 0.8048], ["O", 0.8806, 0.5483, 0.8482], ["Dy", 0.2458, 0.5781, 0.8582], ["Mg", 0.8393, 0.3176, 0.9355], ["O", 0.3156, 0.4643, 0.8866], ["Dy", 0.5147, 0.1578, 0.9314], ["O", 0.0087, 0.8859, 0.7345], ["O", 0.1963, 0.3469, 0.9592], ["O", 0.8326, 0.9613, 0.8955], ["Dy", 0.8292, 0.8373, 0.9325], ["O", 0.175, 0.8147, 0.9586], ["Dy", 0.1389, 0.0428, 0.679], ["O", 0.8384, 0.6698, 0.9601], ["Dy", 0.3283, 0.2788, 0.874], ["O", 0.0032, 0.0004, 0.9591], ["Dy", 0.8473, 0.1601, 0.8699], ["O", 0.0022, 0.1306, 0.7005], ["Dy", 0.2298, 0.0103, 0.7473], ["O", 0.8869, 0.0453, 0.7844], ["O", 0.603, 0.3877, 0.7986], ["O", 0.5145, 0.4987, 0.6486], ["O", 0.4199, 0.4547, 0.7628], ["O", 0.3534, 0.6619, 0.9592], ["O", 0.7801, 0.2656, 0.8363], ["Dy", 0.424, 0.1824, 0.8092], ["O", 0.3817, 0.6265, 0.8189], ["O", 0.1564, 0.6536, 0.9013], ["O", 0.7018, 0.0395, 0.7094], ["O", 0.7658, 0.5288, 0.7401], ["O", 0.1734, 0.8648, 0.6518], ["Dy", 0.0981, 0.1731, 0.807], ["Dy", 0.0217, 0.6477, 0.6631], ["Dy", 0.6938, 0.3596, 0.8693], ["O", 0.4384, 0.7847, 0.8852], ["O", 0.3652, 0.6733, 0.7559], ["O", 0.6652, 0.9684, 0.8478], ["Dy", 0.373, 0.5104, 0.9335], ["O", 0.2243, 0.7729, 0.8378], ["Dy", 0.3704, 0.5572, 0.6697], ["O", 0.5823, 0.9412, 0.7694], ["O", 0.6248, 0.6746, 0.9172], ["O", 0.8441, 0.1554, 0.6505], ["Dy", 0.5498, 0.6646, 0.7397], ["Dy", 0.5641, 0.3665, 0.7492], ["O", 0.466, 0.198, 0.8557], ["Dy", 0.9083, 0.1759, 0.7414], ["Mg", 0.0029, 0.9899, 0.8735], ["Dy", 0.7054, 0.2104, 0.6758], ["O", 0.8439, 0.1592, 0.9583], ["O", 0.9351, 0.6985, 0.796], ["Dy", 0.5349, 0.0404, 0.7343], ["Dy", 0.0294, 0.198, 0.9328], ["O", 0.0543, 0.5217, 0.7636], ["O", 0.329, 0.9028, 0.7113], ["Dy", 0.7971, 0.9604, 0.6783], ["Dy", 0.6589, 0.4975, 0.934], ["O", 0.8448, 0.6619, 0.6496], ["Dy", 0.4741, 0.3144, 0.678], ["Dy", 0.038, 0.3237, 0.6765], ["O", 0.504, 0.4846, 0.9638], ["Dy", 0.4805, 0.9981, 0.8643], ["Mg", 0.873, 0.7004, 0.7189], ["Dy", 0.2004, 0.6858, 0.7328], ["O", 0.9571, 0.2981, 0.9049], ["O", 0.8026, 0.2646, 0.7706], ["Mg", 0.6819, 0.6535, 0.6664], ["O", 0.0167, 0.1417, 0.8494], ["O", 0.3415, 0.9831, 0.9053], ["O", 0.6694, 0.7051, 0.7784], ["O", 0.4466, 0.1426, 0.7626], ["Mg", 0.1275, 0.8367, 0.8079], ["O", 0.4749, 0.4868, 0.7059], ["Dy", 0.1793, 0.9937, 0.9329], ["O", 0.2358, 0.8322, 0.771], ["O", 0.4965, 0.9819, 0.9578], ["Mg", 0.3521, 0.8876, 0.6682], ["O", 0.1264, 0.2804, 0.7613], ["O", 0.6755, 0.3241, 0.9591], ["O", 0.3438, 0.1477, 0.9596], ["O", 0.3135, 0.1618, 0.6503], ["O", 0.2181, 0.4865, 0.7056], ["O", 0.581, 0.2416, 0.7096], ["O", 0.9837, 0.4537, 0.6471], ["O", 0.2884, 0.1882, 0.7135], ["Mg", 0.8912, 0.4542, 0.7355], ["O", 0.9909, 0.8152, 0.9086], ["Dy", 0.8888, 0.8477, 0.7748], ["Dy", 0.6295, 0.7832, 0.8737], ["O", 0.5252, 0.0255, 0.6518], ["O", 0.8196, 0.4743, 0.9098], ["O", 0.6536, 0.1645, 0.8942], ["O", 0.3081, 0.7008, 0.6513], ["O", 0.6362, 0.7922, 0.6503], ["Dy", 0.7127, 0.0856, 0.8034], ["Dy", 0.0553, 0.7253, 0.8701], ["Dy", 0.3516, 0.8079, 0.9276], ["O", 0.4842, 0.0203, 0.8169], ["O", 0.0904, 0.4426, 0.822], ["O", 0.9828, 0.4662, 0.9617], ["O", 0.8913, 0.3211, 0.7086], ["O", 0.0072, 0.6369, 0.7084], ["O", 0.3217, 0.3135, 0.8242], ["Dy", 0.3958, 0.8156, 0.796], ["O", 0.1508, 0.1273, 0.9014], ["O", 0.2129, 0.3666, 0.6486], ["Mg", 0.277, 0.3553, 0.7284], ["O", 0.9717, 0.9812, 0.6493], ["Dy", 0.2174, 0.4842, 0.7824], ["Dy", 0.0026, 0.6294, 0.9356], ["Dy", 0.5201, 0.5307, 0.8088], ["O", 0.5082, 0.342, 0.9049], ["O", 0.0018, 0.859, 0.8451], ["O", 0.7359, 0.7553, 0.7046], ["O", 0.168, 0.0277, 0.7931]]}, "structure_after_r2scan": {"lattice_angstrom": [[9.567, 5.524, 0.0], [-9.567, 5.524, 0.0], [0.0, 0.0, 46.02]], "sites_fractional": [["Ga", 0.9935, 0.4855, 0.6071], ["Ga", 0.1667, 0.8429, 0.6098], ["Ga", 0.9926, 0.9978, 0.611], ["Ga", 0.1717, 0.3351, 0.6086], ["Ga", 0.3269, 0.6775, 0.6097], ["Ga", 0.3281, 0.1642, 0.6108], ["Ga", 0.4991, 0.499, 0.6077], ["Ga", 0.6571, 0.8259, 0.6116], ["Ga", 0.5063, 0.008, 0.6115], ["Ga", 0.662, 0.3359, 0.6101], ["Ga", 0.8288, 0.6668, 0.6108], ["Ga", 0.8329, 0.163, 0.6102], ["N", 0.1565, 0.6671, 0.5962], ["N", 0.3359, 0.0021, 0.5963], ["N", 0.1621, 0.1631, 0.596], ["N", 0.3344, 0.5099, 0.5959], ["N", 0.4983, 0.8374, 0.5964], ["N", 0.4933, 0.3296, 0.5952], ["N", 0.6661, 0.6666, 0.5955], ["N", 0.8248, 0.9932, 0.5965], ["N", 0.6707, 0.1723, 0.5962], ["N", 0.8311, 0.5008, 0.5961], ["N", 0.9964, 0.8335, 0.5964], ["N", 0.0003, 0.3248, 0.5945], ["Ga", 0.1655, 0.6673, 0.5534], ["Ga", 0.3344, 0.0007, 0.5537], ["Ga", 0.166, 0.1656, 0.5537], ["Ga", 0.3337, 0.502, 0.5534], ["Ga", 0.5005, 0.8344, 0.5539], ["Ga", 0.4989, 0.3321, 0.5532], ["Ga", 0.6674, 0.6675, 0.5533], ["Ga", 0.8321, 0.9988, 0.554], ["Ga", 0.6673, 0.1673, 0.5538], ["Ga", 0.8324, 0.5004, 0.5536], ["Ga", 0.9993, 0.8333, 0.5538], ["Ga", 0.9998, 0.3313, 0.5527], ["N", 0.0, 0.5, 0.5393], ["N", 0.1667, 0.8333, 0.5393], ["N", 0.0, 0.0, 0.5393], ["N", 0.1667, 0.3333, 0.5393], ["N", 0.3333, 0.6667, 0.5393], ["N", 0.3333, 0.1667, 0.5393], ["N", 0.5, 0.5, 0.5393], ["N", 0.6667, 0.8333, 0.5393], ["N", 0.5, 0.0, 0.5393], ["N", 0.6667, 0.3333, 0.5393], ["N", 0.8333, 0.6667, 0.5393], ["N", 0.8333, 0.1667, 0.5393], ["Ga", 0.0, 0.5, 0.4968], ["Ga", 0.1667, 0.8333, 0.4968], ["Ga", 0.0, 0.0, 0.4968], ["Ga", 0.1667, 0.3333, 0.4968], ["Ga", 0.3333, 0.6667, 0.4968], ["Ga", 0.3333, 0.1667, 0.4968], ["Ga", 0.5, 0.5, 0.4968], ["Ga", 0.6667, 0.8333, 0.4968], ["Ga", 0.5, 0.0, 0.4968], ["Ga", 0.6667, 0.3333, 0.4968], ["Ga", 0.8333, 0.6667, 0.4968], ["Ga", 0.8333, 0.1667, 0.4968], ["N", 0.1667, 0.6667, 0.4829], ["N", 0.3333, 1.0, 0.4829], ["N", 0.1667, 0.1667, 0.4829], ["N", 0.3333, 0.5, 0.4829], ["N", 0.5, 0.8333, 0.4829], ["N", 0.5, 0.3333, 0.4829], ["N", 0.6667, 0.6667, 0.4829], ["N", 0.8333, 1.0, 0.4829], ["N", 0.6667, 0.1667, 0.4829], ["N", 0.8333, 0.5, 0.4829], ["N", 0.0, 0.8333, 0.4829], ["N", 1.0, 0.3333, 0.4829], ["Ga", 0.1667, 0.6667, 0.4404], ["Ga", 0.3333, 1.0, 0.4404], ["Ga", 0.1667, 0.1667, 0.4404], ["Ga", 0.3333, 0.5, 0.4404], ["Ga", 0.5, 0.8333, 0.4404], ["Ga", 0.5, 0.3333, 0.4404], ["Ga", 0.6667, 0.6667, 0.4404], ["Ga", 0.8333, 1.0, 0.4404], ["Ga", 0.6667, 0.1667, 0.4404], ["Ga", 0.8333, 0.5, 0.4404], ["Ga", 0.0, 0.8333, 0.4404], ["Ga", 1.0, 0.3333, 0.4404], ["N", 0.0, 0.5, 0.4265], ["N", 0.1667, 0.8333, 0.4265], ["N", 0.0, 0.0, 0.4265], ["N", 0.1667, 0.3333, 0.4265], ["N", 0.3333, 0.6667, 0.4265], ["N", 0.3333, 0.1667, 0.4265], ["N", 0.5, 0.5, 0.4265], ["N", 0.6667, 0.8333, 0.4265], ["N", 0.5, 0.0, 0.4265], ["N", 0.6667, 0.3333, 0.4265], ["N", 0.8333, 0.6667, 0.4265], ["N", 0.8333, 0.1667, 0.4265], ["Ga", 0.0, 0.5, 0.3839], ["Ga", 0.1667, 0.8333, 0.3839], ["Ga", 0.0, 0.0, 0.3839], ["Ga", 0.1667, 0.3333, 0.3839], ["Ga", 0.3333, 0.6667, 0.3839], ["Ga", 0.3333, 0.1667, 0.3839], ["Ga", 0.5, 0.5, 0.3839], ["Ga", 0.6667, 0.8333, 0.3839], ["Ga", 0.5, 0.0, 0.3839], ["Ga", 0.6667, 0.3333, 0.3839], ["Ga", 0.8333, 0.6667, 0.3839], ["Ga", 0.8333, 0.1667, 0.3839], ["N", 0.1667, 0.6667, 0.37], ["N", 0.3333, 1.0, 0.37], ["N", 0.1667, 0.1667, 0.37], ["N", 0.3333, 0.5, 0.37], ["N", 0.5, 0.8333, 0.37], ["N", 0.5, 0.3333, 0.37], ["N", 0.6667, 0.6667, 0.37], ["N", 0.8333, 1.0, 0.37], ["N", 0.6667, 0.1667, 0.37], ["N", 0.8333, 0.5, 0.37], ["N", 0.0, 0.8333, 0.37], ["N", 1.0, 0.3333, 0.37], ["H", 0.3333, 1.0, 0.3479], ["H", 0.1667, 0.1667, 0.3479], ["H", 0.3333, 0.5, 0.3479], ["H", 0.5, 0.8333, 0.3479], ["H", 0.6667, 0.6667, 0.3479], ["H", 0.6667, 0.1667, 0.3479], ["H", 0.8333, 0.5, 0.3479], ["H", 0.0, 0.8333, 0.3479], ["H", 1.0, 0.3333, 0.3479], ["Ga", 0.9996, 0.4945, 1.0], ["Ga", 0.1719, 0.8329, 0.9987], ["Ga", 0.0055, 0.0035, 0.9996], ["Ga", 0.1725, 0.3375, 0.9989], ["Ga", 0.3346, 0.6652, 0.9984], ["Ga", 0.3365, 0.1671, 0.9991], ["Ga", 0.4993, 0.4965, 0.002], ["Ga", 0.666, 0.8328, 0.0086], ["Ga", 0.5017, 0.0016, 0.9968], ["Ga", 0.6703, 0.3351, 0.9987], ["Ga", 0.8374, 0.6688, 0.0002], ["Ga", 0.8351, 0.1672, 0.998], ["N", 0.1682, 0.6649, 0.013], ["N", 0.3359, 0.9988, 0.0133], ["N", 0.1704, 0.1694, 0.0134], ["N", 0.3356, 0.5026, 0.0145], ["N", 0.4992, 0.8346, 0.0135], ["N", 0.5032, 0.3312, 0.0142], ["N", 0.6694, 0.6667, 0.0147], ["N", 0.836, 0.0002, 0.0137], ["N", 0.6683, 0.1665, 0.0126], ["N", 0.8345, 0.5014, 0.0139], ["N", 0.0052, 0.836, 0.0132], ["N", 0.0027, 0.3301, 0.0139], ["Ga", 0.1665, 0.6664, 0.0556], ["Ga", 0.3337, 0.9999, 0.0556], ["Ga", 0.168, 0.168, 0.0558], ["Ga", 0.3326, 0.5002, 0.0564], ["Ga", 0.4969, 0.8338, 0.0567], ["Ga", 0.5005, 0.3318, 0.0563], ["Ga", 0.6672, 0.6647, 0.0575], ["Ga", 0.8362, 0.0029, 0.057], ["Ga", 0.6665, 0.1666, 0.0553], ["Ga", 0.8332, 0.4994, 0.0561], ["Ga", 0.0015, 0.834, 0.0559], ["Ga", 0.0008, 0.3331, 0.0559], ["N", 0.0, 0.5, 0.0703], ["N", 0.1667, 0.8333, 0.0703], ["N", 0.0, 0.0, 0.0703], ["N", 0.1667, 0.3333, 0.0703], ["N", 0.3333, 0.6667, 0.0703], ["N", 0.3333, 0.1667, 0.0703], ["N", 0.5, 0.5, 0.0703], ["N", 0.6667, 0.8333, 0.0703], ["N", 0.5, 0.0, 0.0703], ["N", 0.6667, 0.3333, 0.0703], ["N", 0.8333, 0.6667, 0.0703], ["N", 0.8333, 0.1667, 0.0703], ["Ga", 0.0, 0.5, 0.1129], ["Ga", 0.1667, 0.8333, 0.1129], ["Ga", 0.0, 0.0, 0.1129], ["Ga", 0.1667, 0.3333, 0.1129], ["Ga", 0.3333, 0.6667, 0.1129], ["Ga", 0.3333, 0.1667, 0.1129], ["Ga", 0.5, 0.5, 0.1129], ["Ga", 0.6667, 0.8333, 0.1129], ["Ga", 0.5, 0.0, 0.1129], ["Ga", 0.6667, 0.3333, 0.1129], ["Ga", 0.8333, 0.6667, 0.1129], ["Ga", 0.8333, 0.1667, 0.1129], ["N", 0.1667, 0.6667, 0.1268], ["N", 0.3333, 1.0, 0.1268], ["N", 0.1667, 0.1667, 0.1268], ["N", 0.3333, 0.5, 0.1268], ["N", 0.5, 0.8333, 0.1268], ["N", 0.5, 0.3333, 0.1268], ["N", 0.6667, 0.6667, 0.1268], ["N", 0.8333, 1.0, 0.1268], ["N", 0.6667, 0.1667, 0.1268], ["N", 0.8333, 0.5, 0.1268], ["N", 0.0, 0.8333, 0.1268], ["N", 1.0, 0.3333, 0.1268], ["Ga", 0.1667, 0.6667, 0.1693], ["Ga", 0.3333, 1.0, 0.1693], ["Ga", 0.1667, 0.1667, 0.1693], ["Ga", 0.3333, 0.5, 0.1693], ["Ga", 0.5, 0.8333, 0.1693], ["Ga", 0.5, 0.3333, 0.1693], ["Ga", 0.6667, 0.6667, 0.1693], ["Ga", 0.8333, 1.0, 0.1693], ["Ga", 0.6667, 0.1667, 0.1693], ["Ga", 0.8333, 0.5, 0.1693], ["Ga", 0.0, 0.8333, 0.1693], ["Ga", 1.0, 0.3333, 0.1693], ["N", 0.0, 0.5, 0.1832], ["N", 0.1667, 0.8333, 0.1832], ["N", 0.0, 0.0, 0.1832], ["N", 0.1667, 0.3333, 0.1832], ["N", 0.3333, 0.6667, 0.1832], ["N", 0.3333, 0.1667, 0.1832], ["N", 0.5, 0.5, 0.1832], ["N", 0.6667, 0.8333, 0.1832], ["N", 0.5, 0.0, 0.1832], ["N", 0.6667, 0.3333, 0.1832], ["N", 0.8333, 0.6667, 0.1832], ["N", 0.8333, 0.1667, 0.1832], ["Ga", 0.0, 0.5, 0.2257], ["Ga", 0.1667, 0.8333, 0.2257], ["Ga", 0.0, 0.0, 0.2257], ["Ga", 0.1667, 0.3333, 0.2257], ["Ga", 0.3333, 0.6667, 0.2257], ["Ga", 0.3333, 0.1667, 0.2257], ["Ga", 0.5, 0.5, 0.2257], ["Ga", 0.6667, 0.8333, 0.2257], ["Ga", 0.5, 0.0, 0.2257], ["Ga", 0.6667, 0.3333, 0.2257], ["Ga", 0.8333, 0.6667, 0.2257], ["Ga", 0.8333, 0.1667, 0.2257], ["N", 0.1667, 0.6667, 0.2397], ["N", 0.3333, 1.0, 0.2397], ["N", 0.1667, 0.1667, 0.2397], ["N", 0.3333, 0.5, 0.2397], ["N", 0.5, 0.8333, 0.2397], ["N", 0.5, 0.3333, 0.2397], ["N", 0.6667, 0.6667, 0.2397], ["N", 0.8333, 1.0, 0.2397], ["N", 0.6667, 0.1667, 0.2397], ["N", 0.8333, 0.5, 0.2397], ["N", 0.0, 0.8333, 0.2397], ["N", 1.0, 0.3333, 0.2397], ["H", 0.3333, 1.0, 0.2618], ["H", 0.1667, 0.1667, 0.2618], ["H", 0.3333, 0.5, 0.2618], ["H", 0.5, 0.8333, 0.2618], ["H", 0.6667, 0.6667, 0.2618], ["H", 0.6667, 0.1667, 0.2618], ["H", 0.8333, 0.5, 0.2618], ["H", 0.0, 0.8333, 0.2618], ["H", 1.0, 0.3333, 0.2618], ["Mg", 0.8183, 0.7093, 0.8263], ["O", 0.643, 0.3357, 0.6495], ["O", 0.6394, 0.6615, 0.8429], ["Dy", 0.8898, 0.4477, 0.8038], ["O", 0.8495, 0.5572, 0.8409], ["Dy", 0.232, 0.5893, 0.8561], ["Mg", 0.8331, 0.3178, 0.9369], ["O", 0.3084, 0.4813, 0.8862], ["Dy", 0.5075, 0.1725, 0.9313], ["O", 0.0359, 0.8866, 0.7263], ["O", 0.1942, 0.3566, 0.9589], ["O", 0.8242, 0.9749, 0.896], ["Dy", 0.8239, 0.8513, 0.9327], ["O", 0.1714, 0.8233, 0.9579], ["Dy", 0.1359, 0.03, 0.681], ["O", 0.8353, 0.6799, 0.9599], ["Dy", 0.3184, 0.2958, 0.8732], ["O", 0.0019, 0.0114, 0.9591], ["Dy", 0.8389, 0.1729, 0.8703], ["O", 0.9899, 0.1264, 0.7032], ["Dy", 0.2141, 0.0515, 0.7511], ["O", 0.8683, 0.047, 0.7826], ["O", 0.5839, 0.4091, 0.7958], ["O", 0.5064, 0.4967, 0.6475], ["O", 0.3933, 0.4709, 0.7594], ["O", 0.3512, 0.6725, 0.9584], ["O", 0.7653, 0.2724, 0.8363], ["Dy", 0.4154, 0.2033, 0.8088], ["O", 0.3566, 0.6374, 0.816], ["O", 0.1481, 0.6703, 0.9003], ["O", 0.6863, 0.0408, 0.71], ["O", 0.7659, 0.5431, 0.7405], ["O", 0.167, 0.8589, 0.6513], ["Dy", 0.082, 0.197, 0.808], ["Dy", 0.0106, 0.6422, 0.6616], ["Dy", 0.6825, 0.3754, 0.8671], ["O", 0.4286, 0.8006, 0.8831], ["O", 0.3298, 0.6958, 0.7538], ["O", 0.6573, 0.9842, 0.8485], ["Dy", 0.3714, 0.52, 0.933], ["O", 0.1797, 0.7545, 0.8355], ["Dy", 0.3586, 0.5515, 0.668], ["O", 0.557, 0.9509, 0.7699], ["O", 0.6179, 0.6876, 0.917], ["O", 0.8372, 0.1533, 0.6507], ["Dy", 0.5099, 0.6764, 0.737], ["Dy", 0.5551, 0.3931, 0.7468], ["O", 0.46, 0.2182, 0.8554], ["Dy", 0.8872, 0.1787, 0.7409], ["Mg", 0.9948, 0.9989, 0.8741], ["Dy", 0.697, 0.2091, 0.6756], ["O", 0.8422, 0.1632, 0.9587], ["O", 0.9201, 0.7644, 0.7905], ["Dy", 0.5168, 0.054, 0.734], ["Dy", 0.0285, 0.2089, 0.9322], ["O", 0.0342, 0.54, 0.7641], ["O", 0.3256, 0.9164, 0.7093], ["Dy", 0.7931, 0.9638, 0.6795], ["Dy", 0.6589, 0.5143, 0.932], ["O", 0.8305, 0.6616, 0.6522], ["Dy", 0.4673, 0.3169, 0.6769], ["Dy", 0.0315, 0.3177, 0.6766], ["O", 0.5047, 0.4951, 0.9631], ["Dy", 0.48, 0.0206, 0.8648], ["Mg", 0.8707, 0.7016, 0.7156], ["Dy", 0.167, 0.7354, 0.7362], ["O", 0.9504, 0.3097, 0.9057], ["O", 0.7885, 0.2687, 0.7712], ["Mg", 0.6622, 0.6464, 0.6708], ["O", 0.0075, 0.1525, 0.8509], ["O", 0.3415, 0.9991, 0.9054], ["O", 0.6315, 0.7123, 0.7744], ["O", 0.4356, 0.1662, 0.7614], ["Mg", 0.1026, 0.8674, 0.8094], ["O", 0.5038, 0.5182, 0.7031], ["Dy", 0.1736, 0.0017, 0.9317], ["O", 0.2203, 0.8722, 0.7734], ["O", 0.4945, 0.9947, 0.9569], ["Mg", 0.3477, 0.8852, 0.6675], ["O", 0.1067, 0.2848, 0.7607], ["O", 0.6777, 0.3399, 0.9578], ["O", 0.3362, 0.1551, 0.9596], ["O", 0.3088, 0.1536, 0.6508], ["O", 0.2158, 0.4714, 0.7038], ["O", 0.5805, 0.2576, 0.7093], ["O", 0.9812, 0.4496, 0.6467], ["O", 0.2853, 0.2049, 0.7127], ["Mg", 0.8797, 0.4574, 0.734], ["O", 0.9816, 0.8296, 0.9087], ["Dy", 0.8413, 0.8523, 0.7623], ["Dy", 0.6211, 0.7981, 0.8738], ["O", 0.5213, 0.0248, 0.6513], ["O", 0.8253, 0.5167, 0.9034], ["O", 0.6506, 0.1874, 0.8944], ["O", 0.307, 0.7007, 0.65], ["O", 0.6352, 0.7921, 0.6516], ["Dy", 0.695, 0.0863, 0.8032], ["Dy", 0.0139, 0.7097, 0.8693], ["Dy", 0.3454, 0.8179, 0.9262], ["O", 0.4685, 0.0327, 0.8177], ["O", 0.0721, 0.4283, 0.8194], ["O", 0.9779, 0.4743, 0.9609], ["O", 0.8828, 0.3227, 0.7079], ["O", 0.992, 0.6248, 0.706], ["O", 0.3129, 0.336, 0.8248], ["Dy", 0.367, 0.8289, 0.7962], ["O", 0.1468, 0.1396, 0.9012], ["O", 0.204, 0.3601, 0.6478], ["Mg", 0.2491, 0.349, 0.7286], ["O", 0.9738, 0.9878, 0.6508], ["Dy", 0.1984, 0.4988, 0.7784], ["Dy", 0.9985, 0.6398, 0.935], ["Dy", 0.4982, 0.5467, 0.807], ["O", 0.4984, 0.3581, 0.9049], ["O", 0.9883, 0.8647, 0.8463], ["O", 0.7431, 0.7815, 0.7112], ["O", 0.1787, 0.0726, 0.7971]]}, "definitions": "The barrier for holes is the channel's valence edge less the insulator's, and that for electrons is the insulator's conduction edge less the channel's. By our own rule, the glass's valence edge passes over one filled level for every 20 anions, which in oxides usually puts it 0.2 to 0.7 eV under the highest, and with nitrogen can put it further. Its conduction edge passes over up to as many empty levels that are spread over fewer than ten atoms.", "notes_on_the_results": {"known_limit": "Against 12 measured cases on GaN and SiC, ten of this method's conduction edges were within about 0.8 eV, as often high as low. MgO's was about 3 eV too low, and that of an oxide of Al and Ti 1.5 eV too high. So a change in the barrier for electrons between insulators was no better than predicting none. Where our DFT code holds a lanthanide's 4f shell in the core, it uses pslibrary's PAW files with an added f projector. That projector was set by agreement with VASP, so a repeat in VASP isn't wholly independent. "}, "run_times": ["r²SCAN and HSE06 on the channel's crystal in our DFT code (4 atoms): 11 s on 16 vCPUs (Intel Xeon).", "melt, quench and vibrations of the glass with PET-MAD, 6 runs (96 atoms): 2,315 to 2,962 s each on 4 vCPUs (AMD EPYC).", "r²SCAN relaxation of the glass in our DFT code, 6 runs (96 atoms): 80 to 726 s each on 16 vCPUs (AMD EPYC, Intel Xeon).", "levels of the glass in our DFT code, once with HSE06 and twice with dielectric-dependent PBE0, 6 runs (96 atoms): 178 to 301 s each on 16 vCPUs (AMD EPYC, Intel Xeon).", "melt and quench of the insulator on the channel with PET-MAD, 10 runs (285 atoms): 971 to 2,263 s each on 16 vCPUs (AMD EPYC, Intel Xeon).", "r²SCAN relaxation of the stack in our DFT code, 10 runs (375 atoms): 327 to 1,827 s each on 16 vCPUs (AMD EPYC, Intel Xeon)."]}